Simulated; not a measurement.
{"film": "amorphous InGaZnO₄ of low density (5.53 g/cm³)", "defect": "an oxygen vacancy", "method": "Plane-wave PAW DFT in VASP 6.6.1, with the potentials In_d, Ga_d_GW, Zn, O and H, at 450 eV, in a periodic amorphous cell of about 72 metal atoms, made self-consistent at the one k-point (¼, ¼, ¼). Each run begins with a rough one in PBEsol, which in a charged cell gives a BRMIX warning, as it starts from neutral atoms. Every run is a single point at a structure that r²SCAN relaxed in our DFT code, in a cell that a learned potential had quenched. A defect's structure is a minimum from a search about one site. It needn't be the lowest there, nor its charge the stable one. The cell has one defect for about 100 O, and a uniform background cancels any charge. Its O are matched to the perfect film's by the least movement, which also names any vacant site, and a distance from the defect is from the nearest of that site and its H. r²SCAN and LAK are meta-GGAs, and HSE06 is a screened hybrid. A shift is a core electron's binding energy, as XPS sees it, less its element's mean in the perfect cell. An initial-state shift has no hole, and is that of the depth of r²SCAN's 1s level, for the metals too. A shift with the hole comes from the cost in total energy of taking an electron from one atom's O 1s, In 3d, Ga 2p or Zn 2p shell and out of the cell, while the valence electrons relax, without spin, and the atoms and the other core electrons are held. That cost less the 1s level's depth is set against its mean over eight O, or two atoms of that metal, drawn at random from the perfect cell, and the difference is added to the initial-state shift. A defect's cell is aligned with the perfect one on the levels of the half of the atoms that lie furthest from the defect. The atoms described are any hydroxyl's O, the nearest metal to any H on metal and, where electrons are trapped, the nearby metal or pair of metals whose spheres gain most s electrons in r²SCAN. Beside an H, those must also match the metals that hold the electrons in our DFT code. If that leaves no O or no metal, the most changed one is added, which is that within 4 Å whose 1s level the defect moves most, up or down. In, Ga and Zn count as bonded to O within 2.65, 2.35 and 2.5 Å, and to H within 2.45, 2.2 and 2.25, and H to O within 1.3.", "film's_making": "The film is modelled by 8 cubic, periodic and stoichiometric cells of 168 atoms, with no surface and no hydrogen of their own. A learned potential cooled each from a melt, at 10 K/ps from 1,900 to 700 K, in a swollen box that it then released, which left it less dense, with wider voids. r²SCAN relaxed the cells to zero pressure, though a cube keeps a shear stress of about 1 GPa, and aged them: it put a vacancy (neutral, and +2) or a proton at each O, or a hydride beside each metal atom, relaxed, undid that and relaxed again, and kept any form that was over 0.04 eV lower with no O–O or metal–metal bond. A wider search can still find lower ones. A sputtered or ALD film isn't made so, and its structure may differ.", "known_errors": "An initial-state shift can have the wrong sign beside a defect: in our first 450 or so defects, r²SCAN's hole added 0.4 to 1.0 eV at a hydroxyl, and took 0.3 to 1.0 eV from a metal with trapped electrons, 0.2 ± 0.1 from a hydride's metal and 0.1 ± 0.2 from an O beside a vacancy. Beside a charged defect that was alone, with no free carriers, the shifts would be roughly 0.2 eV higher for each positive charge and lower for each negative one, which can be 100% of them, and that isn't added. The few drawn atoms leave the zero of the shifts with a hole unsure by about 0.04 eV, or 8% of a shift of 0.5 eV. In five defects' cells, a cutoff of 600 eV or four k-points moved r²SCAN's shifts by at most 0.01 eV, or 2% of their mean size. Between gases, such shifts were within about 5% of those of PySCF with all electrons, though each metal had only two or three gases. No larger cell was tried, and no second code has repeated a film.", "lab_check": "Against hydroxyls' measured O 1s shifts in eight crystalline hydroxides and oxyhydroxides, r²SCAN's were 14% (0.16 eV) off on average, mostly too small, which passes our bar of 25%. LAK's and HSE06's were 12% off. In amorphous InGaZnO₄, ZnGa₂O₄ and ZnAl₂O₄, seven separations of O 1s from a metal's line, less the same in that metal's own oxide, were 92% (0.23 eV) off in r²SCAN, which misses that bar, though the sources themselves scatter by 0.1 to 0.3 eV. The shifts of metal–metal bonds in GaSe and InSe had the right sign and were 33% too small, but are too few for a test. No shift at a vacancy or a hydride was checked.", "series": "XPS shifts: oxygen vacancies in amorphous InGaZnO₄ of low density (5.53 g/cm³)", "cell": {"name": "cell 8, site 85", "atoms_with_no_defect": "In24 Ga24 Zn24 O96", "side_Å": 13.19, "film's_density_g/cm³": 5.53}, "charge": "+2", "metals_about_the_vacant_site_in_the_perfect_film": "In2Zn", "atoms_within_4_Å_of_the_defect_or_described_below,_by_their_numbers_in_this_cell,_xyz_in_Å": "the vacant site: 0.00 0.00 0.00; In 15: -0.75 -2.09 -0.15; In 21: -0.97 1.94 -0.98; O 135: -2.19 -0.91 0.71; O 130: 1.18 2.15 -0.32; Zn 57: 2.46 0.81 0.12; O 72: 1.12 -2.39 0.78; O 152: -0.21 1.06 -2.67; O 149: -2.10 -1.49 -1.96; O 124: -2.01 2.48 0.91; O 116: 2.76 0.19 1.88; O 127: -3.14 1.39 -1.26; Zn 69: 2.43 -1.76 2.10; Zn 61: -1.48 -0.18 -3.36; O 136: -1.80 0.52 3.17; O 81: -0.03 -3.26 -1.77; O 153: 3.53 0.01 -1.22; Ga 41: -3.13 -0.41 2.27; In 12: -3.74 -0.72 -0.80; O 118: 0.99 -1.01 3.68; Zn 56: 1.21 3.61 1.22", "atoms": [{"line": "O 1s of atom 130", "is": "the most changed O within 4 Å", "neighbours_(and_how_many_O_each_metal_has)": "Zn at 1.91 Å (3 O), Ga at 1.93 Å (4 O), Zn at 2.12 Å (4 O), In at 2.26 Å (5 O)", "from_the_defect_Å": 2.48, "in_the_perfect_film": "Ga at 1.84 Å (4 O), Zn at 1.98 Å (4 O), Zn at 1.99 Å (4 O), In at 2.28 Å (6 O)", "moved_from_there_Å": 0.22, "initial-state_shift_in_r²SCAN_eV": 0.86, "of_which_the_change_from_the_perfect_film_eV": 0.78, "shift_with_the_hole_eV": {"r²SCAN": 0.68, "LAK": 0.67, "HSE06": 0.7}}, {"line": "Zn 2p of atom 57", "is": "the most changed metal within 4 Å", "neighbours": "O at 1.89, 1.89 and 1.91 Å; nearest metal Ga at 2.99 Å", "from_the_defect_Å": 2.59, "in_the_perfect_film": "O at 1.95, 1.96, 1.98 and 1.99 Å; nearest metal Zn at 3.07 Å", "moved_from_there_Å": 0.68, "initial-state_shift_in_r²SCAN_eV": 0.79, "of_which_the_change_from_the_perfect_film_eV": 1.11, "shift_with_the_hole_eV": {"r²SCAN": 0.76, "LAK": 0.75, "HSE06": 0.85}}], "other_atoms_within_4_Å": {"columns": "the atom (and its neighbours), its distance from the defect in Å, its initial-state shift in r²SCAN, and the change in that from the perfect film, in eV", "rows": ["In 15 (5 O, was 6 O) 2.22 0.39 0.58", "In 21 (5 O, was 6 O) 2.38 0.49 0.63", "O 135 (In2Ga, was In2Ga2) 2.48 -0.19 -0.16", "O 72 (InGaZn) 2.75 0.15 0.42", "O 152 (In2Zn) 2.88 0.10 0.52", "O 149 (In3Zn) 3.23 -0.03 0.17", "O 124 (In3Ga) 3.32 0.38 0.15", "O 116 (InZn3) 3.34 0.23 0.11", "O 127 (In2Ga2) 3.66 0.65 0.05", "Zn 69 (5 O) 3.66 0.16 0.16", "Zn 61 (4 O) 3.67 -0.26 0.07", "O 136 (InGa2) 3.69 -0.16 -0.08", "O 81 (In4) 3.71 0.15 0.24", "O 153 (GaZn2) 3.73 0.21 0.24", "Ga 41 (4 O) 3.89 -0.32 0.00", "In 12 (6 O) 3.89 0.34 -0.01", "O 118 (InGa2Zn) 3.94 0.14 0.20", "Zn 56 (4 O) 4.00 0.20 0.02"]}, "initial-state_shifts_in_r²SCAN_of_the_cell's_95_O": {"mean_change_from_the_perfect_film_of_the_12_within_4_Å_eV": 0.22, "greatest_eV": {"here": 1.17, "at_the_same_sites_in_the_perfect_film": 1.15}, "number_over_+0.8_eV": {"here": 3, "at_the_same_sites_in_the_perfect_film": 2}}, "rough_addition_to_the_shifts_beside_the_defect_if_it_were_alone,_with_no_background_or_free_carriers,_as_a_point_charge_in_the_film's_calculated_static_permittivity_eV": 0.46, "mean_seconds_for_one_hole_on_16_vCPUs,_with_the_last_two_starting_from_r²SCAN's_orbitals": {"the start in PBEsol": 237, "r²SCAN": 381, "LAK": 506, "HSE06": 2574}, "run_times": ["r²SCAN ground state, with core levels and field gradients, in VASP, 2 runs (167 to 168 atoms): 681 to 925 s each on 16 vCPUs (AMD EPYC).", "single points with a core hole in r²SCAN, then LAK, then HSE06, in VASP, 2 runs (167 atoms): 3,443 to 3,955 s each on 16 vCPUs (Intel Xeon).", "LAK ground state, with core levels and field gradients, in VASP (167 atoms): 1,030 s on 16 vCPUs (Intel Xeon).", "HSE06 ground state, with core levels and field gradients, in VASP (167 atoms): 4,367 s on 16 vCPUs (Intel Xeon)."]}